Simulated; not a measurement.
{"formula": "BaC2O4", "space_group": "P-1", "property": "effective masses", "method": {"name": "r²SCAN without spin–orbit coupling or phonons, as the bare bands' conductivity masses, averaged over each edge's carriers at 300 K", "program": "The DFT code and BoltzTraP2 26.3.1"}, "notes": ["A carrier's mass is the harmonic mean over directions.", "The distance to the next band is the least at one k-point, among the states within 0.1 eV of the edge.", "Coordinates of k are in the reciprocal axes of the conventional cell.", "The remaining notes are on the crystal's structure and ground state.", "The gap in r²SCAN is typically 20 to 30% too narrow, by our tests."], "caution": "Some of these results are doubtful; see the notes after them.", "values": {"electron_mass_mₑ": 3.8, "electron_masses_by_direction_mₑ": {"at 28° from [10−1]": 2.1, "at 11° from [111]": 3.6, "at 16° from the normal to the ac plane": 21}, "electron_density_of_states_mass_mₑ": 5.6, "effective_density_of_conduction_states_at_300_K_per_cm3": 3.3e+20, "conduction_bottom_at": "zone-boundary point k = (0, 0.5, 0)", "distance_to_the_next_conduction_band_eV": 0.22, "hole_mass_mₑ": 2.6, "hole_masses_by_direction_mₑ": {"at 26° from [10−1]": 1.4, "at 19° from the normal to the ac plane": 3.1, "at 15° from [111]": 7.6}, "hole_density_of_states_mass_mₑ": 4.4, "effective_density_of_valence_states_at_300_K_per_cm3": 2.3e+20, "valence_top_at": "near k = (0.46, 0.22, −0.34)", "distance_to_the_next_valence_band_eV": 0.17}, "structure": {"cell": {"a": 4.553, "b": 5.121, "c": 8.802, "alpha": 79.41, "beta": 87.14, "gamma": 84.91}, "sites": [["Ba", "2i", 0.1461, 0.0074, 0.2533], ["C", "2i", 0.3659, 0.4993, 0.56], ["C", "2i", 0.3704, 0.6008, 0.0175], ["O", "2i", 0.2027, 0.7123, 0.5522], ["O", "2i", 0.2088, 0.5332, 0.1351], ["O", "2i", 0.3373, 0.2864, 0.6535], ["O", "2i", 0.3425, 0.8214, 0.9268]], "relaxed_in": "r²SCAN", "starting_structure": "a calculated one from the Alexandria database"}, "ground_state": {"method": "r²SCAN", "program": "dft", "energy_above_hull_meV_per_atom": 77, "magnetic_order": "none"}, "notes_on_the_results": {"on_the_method": {"known_error": "We have no test on bands as narrow as its electrons', whose masses depend strongly on the functional, and whose real carriers often hop as small polarons, while in our tests the holes' masses of nine semiconductors were 13% off HSE06's."}}, "run_times": {"this_property": ["r²SCAN single point with band energies, 5 runs (14 atoms, 60 k-points): from 8 s (bands at 132 k-points) to 11 s (bands at 320 k-points) on 16 vCPUs (AMD EPYC), summing to 48 s.", "r²SCAN single point with band energies (14 atoms, 60 k-points, bands at 1 k-point): 10 s on 4 vCPUs (AMD EPYC).", "BoltzTraP2, band interpolation and Boltzmann transport (14 atoms, 6 bands, 650 irreducible k-points): 14 s on 4 vCPUs (AMD EPYC).", "Together these used 14 vCPU-minutes."]}}